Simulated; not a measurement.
{"material": "amorphous Sb₁₅Te₆₅S₂₀", "nominal_atomic_percent": {"S": 20.0, "Sb": 15.0, "Te": 65.0}, "how_its_cells_were_made": "A learned potential (a NEP) cooled 6 melts of about 100 atoms (starting temperature 1200 K) at 0.7 K/ps, under 0.3 GPa, and another, PET-MAD, annealed them. VASP, in r²SCAN+rVV10 without spin, then relaxed each glass's atoms and volume at 0 K. The melts were cooled under a load, which was chosen to bring six trial glasses near their measured densities. So fast a quench leaves more disorder than a real glass has, and the composition may really crystallise or unmix.", "cell": "Number 3 of 6. One cell's values scatter about the glass's.", "atoms_in_the_cell": {"S": 20, "Sb": 14, "Te": 64}, "structure": {"method": "A learned potential's quench, last relaxed in r²SCAN+rVV10 by our DFT code.", "cubic_cell_side_angstrom": 14.94, "positions_angstrom": {"S": [[14.31, 6.08, 3.12], [11.52, 12.04, 1.42], [7.75, 6.97, 13.36], [1.88, 1.43, 14.25], [7.47, 2.88, 7.55], [2.28, 4.63, 12.79], [7.9, 4.17, 14.86], [14.87, 3.17, 1.33], [7.78, 10.27, 4.87], [9.35, 2.29, 2.53], [10.5, 9.16, 14.28], [10.51, 3.54, 9.69], [14.42, 3.1, 4.98], [12.59, 0.81, 2.52], [8.49, 8.36, 7.67], [7.69, 10.08, 11.9], [5.56, 3.56, 2.29], [8.52, 12.14, 14.4], [7.42, 4.71, 10.63], [5.05, 2.28, 12.71]], "Sb": [[5.8, 5.28, 0.47], [10.32, 14.87, 2.17], [1.11, 4.82, 4.29], [6.32, 8.72, 6.63], [7.24, 2.15, 1.19], [10.93, 11.53, 13.96], [13.04, 3.98, 2.8], [13.77, 1.23, 0.39], [2.5, 2.26, 12.03], [9.56, 4.48, 11.76], [8.89, 4.77, 8.29], [7.61, 7.79, 11.06], [8.02, 9.47, 14.3], [9.58, 10.29, 6.51]], "Te": [[6.06, 2.0, 10.54], [0.05, 2.93, 8.29], [14.43, 10.24, 7.23], [6.46, 7.51, 2.22], [9.72, 10.95, 2.68], [4.47, 5.24, 11.89], [10.79, 4.43, 5.96], [3.53, 13.51, 2.82], [3.64, 7.13, 4.37], [13.37, 5.75, 8.18], [12.01, 1.97, 6.13], [1.49, 9.49, 2.29], [0.94, 13.52, 2.05], [0.25, 14.05, 9.73], [4.2, 7.95, 11.62], [11.74, 8.36, 5.19], [5.63, 10.67, 8.69], [10.67, 7.17, 2.88], [10.56, 7.28, 11.35], [2.47, 10.72, 5.67], [12.32, 11.14, 8.86], [14.66, 8.67, 11.89], [5.4, 6.27, 8.1], [6.83, 13.18, 4.8], [2.99, 8.34, 0.24], [14.63, 13.66, 4.6], [13.86, 8.89, 1.0], [5.98, 0.85, 4.39], [11.95, 5.39, 0.22], [9.67, 0.42, 6.56], [8.27, 6.23, 3.86], [11.56, 2.62, 14.08], [1.61, 0.01, 6.08], [9.51, 12.37, 10.53], [7.84, 12.34, 8.19], [3.7, 11.35, 12.21], [10.13, 0.1, 10.32], [13.25, 10.77, 4.69], [1.47, 6.91, 6.16], [10.43, 14.89, 14.17], [4.98, 13.97, 14.66], [14.31, 13.61, 12.31], [7.63, 12.69, 1.99], [5.17, 5.13, 5.6], [3.33, 12.85, 7.05], [4.03, 1.67, 7.52], [2.22, 14.03, 13.49], [14.3, 6.61, 14.28], [4.54, 14.72, 9.71], [13.53, 4.64, 11.96], [10.89, 13.27, 5.3], [8.23, 0.91, 12.26], [4.12, 10.76, 3.33], [12.81, 13.83, 8.25], [0.29, 6.14, 10.26], [14.24, 2.09, 10.85], [2.67, 3.71, 8.75], [14.25, 10.87, 13.89], [11.59, 7.81, 8.81], [1.12, 10.36, 10.01], [3.03, 8.44, 9.09], [8.1, 2.63, 5.13], [5.87, 13.15, 12.1], [4.53, 10.67, 14.86]]}}, "density": {"method": "The volume that VASP's r²SCAN+rVV10 gave after the learned potential's quench.", "known_error": "It was about 4% under the measured density in 32 chalcogenide glasses and films.", "g_per_cm3": 5.23}, "thermal_conductivity": {"method": "Calculated by the harmonic theory of Allen and Feldman, in r²SCAN+rVV10 without spin, by our plane-wave PAW DFT code. That relaxed the cell's atoms again at its volume, to 0.003 eV/Å, and found its force constants by perturbation theory, at 300 eV and Γ. They were interpolated to 4×4×4 wavevectors. The long-ranged forces of the Born charges are left out in this cell, and the levels there are smeared by 0.05 eV. A mode's diffusivity sums its couplings to the others by the heat flux, and we gave that sum's delta function a Gaussian's standard deviation of 0.3 meV, which is four spacings of the lower half of the modes. The modes have Bose–Einstein statistics, and the structure is frozen at every temperature. Anharmonicity, the long free paths of sound waves, any electrons' heat and a film's interfaces are left out.", "known_error": "It usually reads low, and it failed its check on changes. For about 35 chalcogenide glasses and films at room temperature, it gave a median of about 0.75 of the measured value, and 0.6 to 1.15 for eight in ten. Most bulk selenides read about 0.7, as did Ge₂Sb₂Te₅, the best-measured film, while one laboratory's films and two Te-rich glasses mostly read high. It followed the changes among bulk Ge–Ga–Se glasses, but among like tellurides it did worse than assuming none. Other temperatures are unchecked, and many such glasses soften or crystallise below 600 K.", "cautions": ["Some of these results are doubtful; see the notes after them."], "at_300_k_w_per_m_k": 0.139, "along_x_y_and_z_at_300_k_w_per_m_k": [0.123, 0.161, 0.133], "by_temperature_w_per_m_k": {"100 K": 0.129, "150 K": 0.135, "200 K": 0.137, "250 K": 0.138, "300 K": 0.139, "400 K": 0.139, "500 K": 0.14, "600 K": 0.14}, "notes_on_the_results": {"cautions": ["In this cell, some interpolated modes away from Γ are imaginary, and are left out.", "Its response to a field was very uneven, or off by over 10% by the program's estimate, so it was run again without the field."]}}, "run_times": ["r²SCAN+rVV10 relaxation, perturbation theory with a field and Allen–Feldman sums in our DFT code (98 atoms): 1,041 s on 16 vCPUs (AMD EPYC).", "r²SCAN+rVV10 relaxation, perturbation theory and Allen–Feldman sums in our DFT code (98 atoms): 925 s on 16 vCPUs (AMD EPYC)."]}